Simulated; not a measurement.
{"formula": "ZnBe2Te3", "space_group": "Cc", "property": "Seebeck coefficient against doping and temperature", "of": {"carriers": "electrons"}, "method": {"name": "Boltzmann equation at a constant relaxation time, on r²SCAN's bands with spin–orbit coupling", "program": "The DFT code and BoltzTraP2 26.3.1"}, "notes": ["BoltzTraP2 interpolated the bands from 509 k-points that symmetry leaves distinct, and misses further points near the edges by about 1 meV.", "Each mass is that of one parabolic band with as many electrons and the same conductivity or Seebeck coefficient.", "The values without an axis are for grains of all orientations side by side. In so low a symmetry the axes are the conductivity's principal ones, which are found anew at each doping and temperature.", "While one sign of carrier conducts, the coefficient depends on how the relaxation time changes with energy, and not on its length. The second set of values has scattering in proportion to the density of states, which in doped crystals missed measurements by more, nearly always falling short, and sometimes had the wrong sign.", "Doping only moves the Fermi level in the static crystal's bands, which is crude at 10²¹ per cm³. Phonon drag and polarons are left out, and whether the crystal can be so doped or so heated isn't calculated.", "The remaining notes are on the crystal's structure and ground state.", "The gap in r²SCAN is typically 20 to 30% too narrow, by our tests.", "With spin–orbit coupling a gap in r²SCAN is usually too narrow, so it needn't be nearer the real one than the gap without."], "caution": "Some of these results are doubtful; see the notes after them.", "values": {"net_doping_per_cm3": [1e+18, 1e+19, 1e+20, 1e+21], "seebeck_coefficient_microvolt_per_K": {"300 K": [-493, -301, -145, -41], "600 K": [-613, -416, -230, -87], "900 K": [-678, -480, -287, -126]}, "seebeck_coefficient_with_scattering_by_density_of_states_microvolt_per_K": {"300 K": [-409, -217, -66, -23], "600 K": [-523, -327, -152, -48], "900 K": [-595, -398, -211, -72]}, "seebeck_coefficient_by_axis_microvolt_per_K": {"best conducting": {"300 K": [-482, -288, -128, -40], "600 K": [-591, -394, -209, -87], "900 K": [-684, -487, -294, -128]}, "second": {"300 K": [-488, -296, -145, -35], "600 K": [-617, -420, -237, -77], "900 K": [-656, -458, -266, -114]}, "third": {"300 K": [-576, -385, -200, -51], "600 K": [-660, -461, -262, -101], "900 K": [-708, -509, -313, -140]}}, "conductivity_over_relaxation_time_1e18_per_ohm_m_s": {"300 K": [0.068, 0.67, 6.3, 46], "600 K": [0.059, 0.58, 5.6, 46], "900 K": [0.053, 0.53, 5.2, 46]}, "conductivity_over_relaxation_time_by_axis_1e18_per_ohm_m_s": {"best conducting": {"300 K": [0.1, 1.0, 8.6, 61], "600 K": [0.076, 0.76, 6.9, 60], "900 K": [0.066, 0.65, 6.4, 59]}, "second": {"300 K": [0.083, 0.82, 7.4, 46], "600 K": [0.071, 0.7, 6.8, 46], "900 K": [0.062, 0.62, 5.9, 45]}, "third": {"300 K": [0.019, 0.2, 2.8, 31], "600 K": [0.029, 0.29, 3.1, 32], "900 K": [0.031, 0.31, 3.2, 33]}}, "fermi_level_above_the_conduction_band_bottom_eV": {"300 K": [-0.08, -0.02, 0.07, 0.26], "600 K": [-0.23, -0.11, 0.03, 0.25], "900 K": [-0.4, -0.22, -0.03, 0.23]}, "conductivity_mass_in_electron_masses": {"300 K": [0.41, 0.42, 0.45, 0.61], "600 K": [0.48, 0.48, 0.5, 0.61], "900 K": [0.53, 0.53, 0.55, 0.62]}, "seebeck_mass_in_electron_masses": {"300 K": [1.0, 1.0, 1.3, 1.4], "600 K": [1.3, 1.3, 1.3, 1.5], "900 K": [1.4, 1.4, 1.4, 1.6]}, "highest_power_factor_over_relaxation_time_1e10_W_per_m_K2_s": {"300 K": 14, "600 K": 37, "900 K": 72}, "doping_at_that_power_factor_per_cm3": {"300 K": 2e+20, "600 K": 4e+20, "900 K": 1e+21}, "seebeck_coefficient_at_that_power_factor_microvolt_per_K": {"300 K": -113, "600 K": -139, "900 K": -126}, "gap_of_these_bands_eV": 2.12}, "structure": {"cell": {"a": 7.108, "b": 12.336, "c": 7.1, "beta": 109.23}, "sites": [["Zn", "4a", 0, 0.0858, 0], ["Be", "4a", 0.0001, 0.4168, 0.0009], ["Be", "4a", 0.0013, 0.2538, 0.5014], ["Te", "4a", 0.1082, 0.4181, 0.3688], ["Te", "4a", 0.1328, 0.26, 0.8704], ["Te", "4a", 0.1368, 0.0931, 0.39]], "relaxed_in": "r²SCAN", "starting_structure": "a calculated one from the Alexandria database"}, "ground_state": {"method": "r²SCAN", "program": "dft", "energy_above_hull_meV_per_atom": 10, "magnetic_order": "none"}, "notes_on_the_results": {"notes": ["The bands have a gap of 2.12 eV, against a gap of 2.39 eV without spin–orbit coupling.", "Within 0.3 eV of their bottom, the conduction bands have minima at a point near k = (0.13, 1, −0.13) (2 valleys), at the zone-boundary point k = (0.5, 0.5, −0.5) (2 valleys, 0.07 eV higher), at the zone-boundary point k = (0, 1, 0) (one valley, 0.23 eV higher), at the zone-boundary point k = (0.5, 0.5, −0.5) (2 valleys, 0.29 eV higher) and further off at other points. Here k is in the reciprocal axes of the conventional cell. Valleys with a barrier of under 15 meV between them count as one.", "The highest power factor is sought among the dopings of 10¹⁷ to 10²¹ per cm³ that give the coefficient the carriers' own sign, and leave the Fermi level within 0.5 eV of the gap. At 900 K it is still rising at one of those limits."], "on_the_method": {"known_error": "In our only tests with gaps over 1 eV in r²SCAN, on three oxides and TiCoSb, whose gaps reach 2.2 eV, it fell short of all 14 measured coefficients, typically by a third."}}, "run_times": {"this_property": ["r²SCAN+SOC single point with band energies, 4 runs (12 atoms, 36 k-points): from 19 s (bands at 5 k-points) to 2.9 min (bands at 260 k-points) on 16 vCPUs (AMD EPYC), summing to 6.3 min.", "BoltzTraP2, band interpolation and Boltzmann transport (12 atoms, 20 bands, 509 irreducible k-points): 39 s on 4 vCPUs (AMD EPYC).", "BoltzTraP2, band interpolation and search for valleys (12 atoms, 20 bands, 509 irreducible k-points): 26 s on 4 vCPUs (AMD EPYC).", "Together these used 1.8 vCPU-hours."]}}